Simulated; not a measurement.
{"formula": "RhV3S8", "space_group": "C2", "property": "orbital make-up of the electronic states", "method": {"name": "r²SCAN+rVV10, with Löwdin's projections of the states", "program": "our DFT code", "known_error": "In our tests on 61 crystals, our DFT code and VASP agreed within 0.05 eV on a centre and 1 point on a share nine times in ten, but another choice of orbitals often changes a share by 10 to 60% of itself, and typically moves a centre by 0.1 eV, or by 0.3 for an early metal's d and 0.7 for a metal's p."}, "notes": ["Our DFT code projects the states on free atoms' orbitals, made orthogonal by Löwdin's method, and our own script averages over energy, so counts and shares are approximate.", "A shell's centre is the mean energy of the middle 80% of its filled states, over all its element's atoms, and its marks are the means around their 10% and 90% points. Its count includes its share of the bonds, so a formally empty shell has one too.", "Energies are from the Fermi level, and states are counted down to −12 eV, or −17 for V 3d and S 3p. A shell may have gaps between its marks, so its centre is a mean and needn't be a level. Weight in a distant band can pull a mark far out, and the centre too.", "Densities of states are of both spins, and are converged to about 5%, except beside narrow peaks and in dips. Those at the Fermi level are averaged over about 0.1 eV, so beside a steep edge they take in its tail.", "The rest of the states lies in shells that aren't named, such as most elements' outer s, or in no orbital, as between the atoms. Most metals' empty p shells aren't projected on, so their neighbours' counts and shares take in part of that weight.", "The remaining notes are on the crystal's structure and ground state.", "r²SCAN+rVV10 can give a metal moments that are too large, or that the real one lacks, and can choose the wrong order."], "caution": "The crystal's structure or ground state is in some doubt; see the notes after the results.", "values": {"filled_shells": {"Rh 4d": {"electrons_per_atom": 7.7, "centre_eV": -3.58, "lower_mark_eV": -5.6, "upper_mark_eV": -1.3}, "V 3d": {"electrons_per_atom": 3.7, "centre_eV": -2.79, "lower_mark_eV": -6.9, "upper_mark_eV": -0.5}, "S 3p": {"electrons_per_atom": 4.4, "centre_eV": -3.31, "lower_mark_eV": -5.5, "upper_mark_eV": -1.1}}, "states_at_the_fermi_level_per_eV_per_atom": 0.024, "mean_states_per_eV_per_atom_in_ranges_from_the_fermi_level": {"−1.5 to 0 eV": 0.55, "−0.3 to 0 eV": 0.19, "0 to 0.3 eV": 0.072, "0 to 1.5 eV": 0.61}, "shares_at_the_fermi_level_percent": {"V 3d": 60, "S 3p": 35, "Rh 4d": 2, "the rest": 3}, "states_at_the_fermi_level_per_eV_per_atom_of_its_element": {"Rh 4d": 0.006, "V 3d": 0.057, "S 3p": 0.012}}, "structure": {"cell": {"a": 11.338, "b": 6.522, "c": 7.067, "beta": 122.65}, "sites": [["Rh", "2a", 0, 0, 0], ["V", "2a", 0, 0.4399, 0], ["V", "4c", 0.2309, 0.2186, 0.0156], ["S", "4c", 0.0004, 0.23, 0.2616], ["S", "4c", 0.0166, 0.7249, 0.7945], ["S", "4c", 0.2462, 0.4616, 0.2426], ["S", "4c", 0.2464, 0.9539, 0.2341]], "relaxed_in": "r²SCAN+rVV10", "starting_structure": "a calculated one from the Alexandria database"}, "ground_state": {"method": "r²SCAN+rVV10", "program": "our DFT code", "energy_above_hull_meV_per_atom": 44, "magnetic_order": "ferromagnetic", "kind_of_order_is_decided_in_this_method": false}, "notes_on_the_results": {"notes": ["Within 1.5 eV of the Fermi level the density of states, per eV and atom and averaged over about 0.1 eV, is highest (1.09) at +1.20 eV. Within 1.5 eV of the Fermi level it is lowest (0.024) at the Fermi level.", "The remaining notes are on the crystal's structure and ground state.", "The crystal's relaxation began in space group R-3m with 12 atoms in the primitive cell, and didn't keep that symmetry.", "The magnetic order is undecided, since an order that lay near or below parallel spins in rougher runs has no final run on this structure.", "The ground state's bands, in r²SCAN+rVV10, touch or overlap only slightly, and that functional can close a real gap."]}, "run_times": {"this_property": ["Our DFT code, r²SCAN+rVV10 single point with density of states (24 atoms, 120 k-points, 700-point k-mesh for the density of states, spin-polarised): 4.5 min on 16 vCPUs (AMD EPYC)."]}}